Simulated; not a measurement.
{"formula": "CuAs", "space_group": "P6_3/mmc", "property": "electric field gradients and quadrupole couplings", "method": {"name": "r²SCAN", "program": "dft", "known_error": "In our tests on 74 crystals, 83 quadrupole couplings of various elements lay typically 10% from the measured ones, and within 25% four times in five, though small ones can be far off."}, "notes": ["The gradients are for atoms at rest. Vzz is the tensor's principal value of largest size. A coupling is the size of eQVzz/h, for the isotope's tabulated quadrupole moment Q (Stone, IAEA, INDC(NDS)-0833, 2021)."], "caution": "Some of these results are doubtful; see the notes after them.", "structure": {"cell": {"a": 3.831, "c": 4.968}, "sites": [["Cu", "2a", 0, 0, 0], ["As", "2c", "1/3", "2/3", 0.25]], "relaxed_in": "r²SCAN", "starting_structure": "a calculated one from the Materials Project"}, "values": {"sites": {"Cu": {"Vzz_1e21_V_per_m2": -1.31, "asymmetry": 0.0, "Vzz_axis": "along c (towards a neighbouring Cu)", "isotope": "63Cu", "quadrupole_coupling_size_MHz": 6.97, "highest_NQR_line_MHz": 3.49}, "As": {"Vzz_1e21_V_per_m2": 6.03, "asymmetry": 0.0, "isotope": "75As", "quadrupole_coupling_size_MHz": 45.3, "highest_NQR_line_MHz": 22.7}}}, "ground_state": {"method": "r²SCAN", "program": "dft", "energy_above_hull_meV_per_atom": 62, "magnetic_order": "none"}, "notes_on_the_results": {"notes": ["By Löwdin's projections, Cu's d orbitals hold 9.65 electrons, and dxy + dx²−y² − (dxz + dyz)/2 − dz² is −0.02, with z along the axis of Vzz. These counts move charge from anions to cations, so they compare only between sites with like neighbours, and to about 0.03 electron. A positive imbalance makes Vzz more positive, but uneven p orbitals, which aren't counted, often outweigh it.", "At As, a coarser mesh of k-points may change the gradient by up to a quarter, or by 0.04 × 10²¹ V/m² where it is small."]}, "run_times": {"this_property": ["r²SCAN single point with electric field gradients (4 atoms, 19,343 k-points): 13 s on 16 vCPUs (AMD EPYC).", "r²SCAN single point with electric field gradients (4 atoms, 7,497 k-points): 21 s on 4 vCPUs (AMD EPYC).", "r²SCAN single point (4 atoms, 4,046 k-points): 19 s on 4 vCPUs (AMD EPYC).", "Together these used 6.1 vCPU-minutes."]}}